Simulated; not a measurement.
{"formula": "CoVAsO6", "space_group": "P-31c", "property": "refractive index and optical absorption", "method": {"name": "r²SCAN+U by independent particles, moved to HSE06's gap, without excitons, local fields, phonons or spin–orbit coupling", "program": "dft", "known_error": "We have no test on magnets, and in our tests on 54 other crystals with direct gaps over 1.2 eV, it missed the refractive index measured below the gap by 3% on average."}, "notes": ["In a magnet one shift for all transitions is crude, and those within an ion's own shell, which colour many such crystals, are missing.", "The onsets share the error of HSE06's gap. In our tests on 44 magnetic insulators of 3d metals, HSE06 missed the measured gap, mostly an edge of absorption, by 0.7 eV on average, and was usually too wide.", "The remaining notes are on the crystal's structure and ground state.", "In our tests on oxides, the gap in r²SCAN with a U missed measured ones by 0.5 eV on average, and was about as often too wide as too narrow.", "r²SCAN+U can choose the wrong magnetic order, or give one to a crystal that really has none."], "values": {"refractive_index_at_long_wavelengths": 2.5, "electronic_permittivity": 6.25, "refractive_index_at_589_nm": 2.86, "refractive_index_at_589_nm_by_polarisation": {"across c": 2.95, "along c": 2.67}, "birefringence_at_long_wavelengths": 0.2, "birefringence_at_589_nm": 0.271, "abbe_number": null, "onset_of_direct_absorption_at_1_per_μm_eV": 2.34, "onset_above_band_gap_eV": 0.16, "onset_of_direct_absorption_at_10_per_μm_eV": 2.52, "direct_absorption_at_589_nm_per_μm": 0, "efficiency_of_an_ideal_solar_cell_0.5_μm_thick_by_direct_absorption_percent": 14.8}, "structure": {"cell": {"a": 4.847, "c": 8.873}, "sites": [["Co", "2b", 0, 0, 0], ["V", "2c", "1/3", "2/3", 0.25], ["As", "2d", "2/3", "1/3", 0.25], ["O", "12i", 0.0071, 0.3657, 0.6365]], "relaxed_in": "r²SCAN+U (U = 2.3 eV on Co and 1 eV on V)", "starting_structure": "a calculated one from the Alexandria database"}, "ground_state": {"method": "r²SCAN+U", "program": "dft", "energy_above_hull_meV_per_atom": 72, "magnetic_order": "antiferromagnetic"}, "notes_on_the_results": {"notes": ["Every transition is moved up by 0.69 eV, which makes the least direct gap 2.27 eV, as in HSE06. The band gap in HSE06 is 2.19 eV, and without phonons nothing is absorbed between the two.", "The transition across r²SCAN+U's least direct gap, at Γ, is weak: its Kane energy 2|p|²/m is 0.03 eV, as a mean over polarisations (0.05 across c and 0.00 along c). That is summed over the 2 transitions within about 0.03 eV of the lowest. The first transition at that point whose mean Kane energy is 1 eV or more lies 1.15 eV higher.", "Some polarisation reaches 1 per μm at 2.34 eV, and at 2.47 eV all of them do, a spread of 0.13 eV. By axis, it is first reached at 2.34 eV across c and 2.47 eV along c.", "Up to 9 eV, the mean ε₂, smoothed by 0.1 eV, has peaks of 6.7 at 3.6 eV and 5.5 at 7.5 eV.", "The mean index rises by 0.5031 from 656 to 486 nm, for an Abbe number of 3.7, which doesn't count, since the crystal absorbs at or near those wavelengths.", "Sunlight (AM1.5G) offers 10.8 mA/cm² above the band gap of 2.19 eV, of which a film 500 nm thick on a mirror, with no reflection at its front, absorbs 8.5 by direct transitions. With only the radiative loss of a perfect absorber with that gap, a film's efficiency would be 14.8%."]}, "run_times": {"this_property": ["HSE06 single point with band energies (18 atoms, 48 k-points, bands at 4 k-points, spin-polarised): 68 s on 16 vCPUs (AMD EPYC).", "r²SCAN+U single point with independent-particle optics (18 atoms, 320 k-points, 146 bands, k·p interpolation between the k-points, spin-polarised): 53 s on 16 vCPUs (AMD EPYC).", "r²SCAN+U single point with independent-particle optics (18 atoms, 320 k-points, 1 k-point for the optics, 44 empty bands, spin-polarised): 38 s on 16 vCPUs (AMD EPYC).", "Together these used 42 vCPU-minutes."]}}